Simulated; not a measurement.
{"fragment": "N2", "formula": "N2", "face": "Ni₂Al₃(10-11)", "about": "Part of a network of reactions for the thermal atomic layer deposition of Ni2Al3 on itself. The slab was cut from the crystal at rev-vdW-DF2's lattice (a = 4.023, c = 4.895 Å), and is 8.5 Å thick, with its lowest 56% of atoms held and Al outermost. In rev-vdW-DF2 it had the lowest surface energy of 27 endings of 9 low-index faces that aren't polar, each in its smallest cell, at chemical potentials midway between those of the film's equilibria with its two neighbouring solids. In rev-vdW-DF2's tests of this slab with Cl, CO and an adatom, a finer k-mesh than the energies' moved an energy of adsorption by up to 0.01 eV (0.9%), a wider cell (where the site was the same) by 0.01 eV (0.9%), and more held layers by 0.04 eV (2.9%), where the percentages are of those energies' mean size.", "method": "Plane-wave PAW DFT. rev-vdW-DF2 made the structures and vibrations, from starts that learned potentials proposed, and r²SCAN+rVV10, optB88-vdW and RPBE are single points on those structures. optB88-vdW is close kin to rev-vdW-DF2, so their agreement shows little, and RPBE has no dispersion, so it binds large fragments too weakly. A star marks what is adsorbed. Each fragment is alone in its cell on a clean face, where a film that grows is crowded and rough. Energies are electronic, with no zero-point energy unless they say so. The slab is Al60Ni30, with its lowest 50 atoms held, in a cell of 1.21 nm² by 25 Å, with a dipole correction. Its k-mesh is 2×2 shifted for structures and 3×3 for energies, which are extrapolated from a Gaussian smearing of 0.2 eV. Each energy had a search for lower electronic states. rev-vdW-DF2's also tested for a magnet, and the other methods have spin only where it found one. Free molecules and solids were relaxed in rev-vdW-DF2 too, in cells and meshes of their own, and each method has one cutoff for them and the slab. Atoms count as bonded within 1.22 times the sum of their covalent radii plus 0.1 Å, and hollows of different stacking aren't told apart. Wavenumbers are with the slab held still, so by the reduced mass the stretch of a bond to one of its atoms is too low, by up to about half where that atom is much the lighter.", "search": "The learned potential PET-MAD relaxed 40 starts, which were made by docking it at random sites. It then tried 16 changes to the lowest. Another learned potential relaxed 48 more starts. DFT relaxed 2 of the proposed structures.", "known_errors": ["Against 9 binding energies of H, O and small molecules on Ru, Rh and Ir, derived from measurements, the mean absolute error was 0.33 eV (29% of the mean size) in rev-vdW-DF2, 0.49 (43%) in r²SCAN+rVV10, 0.33 (29%) in optB88-vdW and 0.29 (25%) in RPBE. In rev-vdW-DF2, all of them were too strong. RPBE's error is mostly that of NH₃ and two alkanes, which it binds too weakly or not at all. In rev-vdW-DF2, 7 differences between them of over 0.2 eV (0.61 on average) were 25% off, and 100% had the right sign. So rev-vdW-DF2 missed our pass mark (0.2 eV and 25%, with differences under 50% off and 85% right in sign). Trends between faces are barely tested. No measured case had a halogen, a precursor or a large ligand, or was on Mo or a compound.", "A random 75 early fragments were searched again, about three times as hard and from another seed. In rev-vdW-DF2 that found a state over 0.1 eV lower (3% of a mean formation energy) in 6 of them, by at most 0.8 eV. The larger ones among them had had about 50 to 65 starts on PET-MAD, where later ones have 112."], "adsorption_energy_eV": {"reaction": "N2(g) → N2*", "rev-vdW-DF2": -1.24, "r²SCAN+rVV10": -1.36, "optB88-vdW": -1.35, "RPBE": -0.41, "range": "0.95 eV, 87% of their mean size (0.12 eV without RPBE)", "signs": "agree"}, "formation_energy_eV": {"reaction": "2 NH3(g) → N2* + 3 H2(g)", "rev-vdW-DF2": 0.44, "r²SCAN+rVV10": 0.63, "optB88-vdW": 0.2, "RPBE": 1.2, "range": "1.00 eV, 162% of their mean size (0.43 eV without RPBE)", "signs": "agree"}, "desorption": {"about": "Whole, by detailed balance with an ideal gas, assuming that every collision sticks with no barrier, on 15 sites a nm². It may react sooner. The adsorbate's atoms vibrate harmonically on a rigid slab, with imaginary modes and those under 50 cm⁻¹ raised to that, which understates the entropy of what is loosely bound.", "°C": [200, 300, 400], "rev-vdW-DF2_zero_point_change_on_adsorbing_eV": 0.05, "free_energy_of_adsorption_at_10_Pa_eV": {"rev-vdW-DF2": [-0.03, 0.23, 0.48], "r²SCAN+rVV10": [-0.14, 0.12, 0.37], "optB88-vdW": [-0.13, 0.12, 0.37], "RPBE": [0.81, 1.06, 1.31]}, "log10_rate_constant_per_s": {"rev-vdW-DF2": [3.9, 6.1, 7.7], "r²SCAN+rVV10": [2.7, 5.2, 6.9], "optB88-vdW": [2.8, 5.2, 6.9], "RPBE": [12.8, 13.5, 13.9], "range": [10.1, 8.3, 7.0], "range_without_RPBE": [1.2, 0.9, 0.8]}}, "in_rev-vdW-DF2": {"bonded": "N to 2 Al (×2)", "bonds_to_the_slab_Å": {"N1–Al(s)": [1.86, 1.89], "N2–Al(s)": [1.85, 1.88]}, "own_bonds_Å": {"N1–N2": 1.41}, "bader_charge_e": -2.72, "bader_charges_e": {"N1": -1.35, "N2": -1.37}, "work_function_eV": {"clean": 3.87, "with_it": 4.14}, "largest_move_of_a_slab_atom_Å": 0.29, "wavenumbers_cm-1": "230 384 489 546 649 878", "poses_and_their_eV_above_it_on_the_structures_mesh": [["N to 2 Al (×2)", 0.0], ["N to 1 Al", 1.0]], "structure_Å": "N1 0.00 0.00 1.05; N2 -1.37 -0.32 1.02; Al(s) 1.10 -1.18 0.07; Al(s) 0.38 1.55 0.08; Al(s) -2.49 0.85 0.06; Al(s) -1.75 -1.85 0.05"}, "run_times": ["a search for a fragment's poses with the learned potential PET-MAD (92 atoms): 201 s on 16 vCPUs (AMD EPYC).", "relaxations with a learned potential, and not DFT (92 atoms): 9 s on one shared H100.", "rev-vdW-DF2 relaxation of a slab, 3 runs (90 to 92 atoms): 31 to 90 s each on 16 vCPUs (AMD EPYC).", "rev-vdW-DF2 single point on a slab, with a search for lower electronic states, 3 runs (90 to 92 atoms): 43 to 650 s each on 16 vCPUs (Intel Xeon).", "r²SCAN+rVV10 single point on a slab, with a search for lower electronic states, 2 runs (90 to 92 atoms): 135 to 164 s each on 16 vCPUs (AMD EPYC, Intel Xeon).", "optB88-vdW single point on a slab, with a search for lower electronic states, 2 runs (90 to 92 atoms): 32 to 43 s each on 16 vCPUs (AMD EPYC).", "RPBE single point on a slab, with a search for lower electronic states, 2 runs (90 to 92 atoms): 31 to 42 s each on 16 vCPUs (AMD EPYC).", "rev-vdW-DF2 force constants of an adsorbate by finite differences in the DFT code (92 atoms): 215 s on 16 vCPUs (AMD EPYC)."]}